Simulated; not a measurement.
{"formula": "Ca4NiO6", "space_group": "R-3c", "property": "relaxed structure and formation energy", "method": {"name": "r²SCAN", "program": "dft", "known_error": "On oxides and halides in our tests, it missed measured formation enthalpies by 0.07 eV per atom and volumes by 1% on average. Its competing phases and elements may have used any of our builds. Put on one zero, their energies agreed within 0.13 meV per atom in nine of ten, but about one magnetic run in fifty ended in another state."}, "notes": ["A learned potential took the relaxation's first steps, and DFT finished it. No distortion of lower symmetry was looked for, except any that an order of spins or orbitals brings, so the crystal may be unstable against one.", "The hull is built from a list of measured and predicted phases of these elements, in the same method. Most of those were relaxed by a learned potential and then loosely by DFT, which in a few left the potential's cell as it was.", "In our tests the cohesive energies of 22 transition metals missed by 0.4 eV per atom on average, and a compound carries its elements' errors in proportion.", "A label such as Ca1 counts that element's sites, in the structure's order.", "The formation energy is relative to fcc Ca, ferromagnetic fcc Ni and O₂ molecules.", "Our list of phases has no other structure of this formula, so none was compared.", "The gap in r²SCAN is typically 20 to 30% too narrow, by our tests."], "structure": {"cell": {"a": 9.093, "c": 11.075}, "sites": [["Ca", "6a", 0, 0, 0.25], ["Ca", "18e", 0.3714, 0, 0.25], ["Ni", "6b", 0, 0, 0], ["O", "36f", 0.0296, 0.1846, 0.4006]], "relaxed_in": "r²SCAN", "before_relaxation": {"source": "a guess, made by putting other elements into another crystal's structure, and relaxing or resizing it with learned potentials", "space_group": "R-3c", "cell": {"a": 9.12, "c": 11.06}, "sites": [["Ca", "6a", 0, 0, 0.25], ["Ca", "18e", 0.3705, 0, 0.25], ["Ni", "6b", 0, 0, 0], ["O", "36f", 0.029, 0.1847, 0.4002]]}}, "values": {"formation_energy_eV_per_atom": -2.64, "energy_above_hull_meV_per_atom": 0, "cohesive_energy_eV_per_atom": 5.37, "band_gap_eV": 1.79, "gap_is_direct": false, "least_direct_gap_eV": 1.8, "density_g_per_cm3": 3.96, "volume_Å3_per_atom": 12.02, "magnetic_order": "none", "dimensions_of_bonding": 3, "is_polar": false, "nearest_neighbours_Å": {"Ni–O": 1.91, "Ca–O": 2.28}, "neighbours": {"Ca1": "6 O at 2.28 Å [distorted CaO₆ trigonal prism]", "Ca2": "8 O at 2.41 to 2.57 Å", "Ni": "6 O at 1.91 Å [NiO₆ octahedron]", "O": "1 Ni at 1.91 Å and 5 Ca at 2.28 to 2.57 Å"}, "shortest_distances_of_other_pairs_Å": {"Ca–Ni": 2.77, "Ca–Ca": 3.38}, "lowest_mixture_of_other_formulas": [{"formula": "CaO", "space_group": "Fm-3m", "share_of_atoms": 0.545, "formation_energy_eV_per_atom": -3.219, "structure_is_from": "the Materials Project"}, {"formula": "CaNiO3", "space_group": "P6_322", "share_of_atoms": 0.455, "formation_energy_eV_per_atom": -1.924, "structure_is_from": "our own calculations"}], "energy_above_that_mixture_meV_per_atom": -9}, "notes_on_the_results": {"notes": ["Through its 6 O, Ca1 shares faces with 2 Ni, edges with 9 Ca, and corners with 6 Ca (Ca–O–Ca 169°). Through its 8 O, Ca2 shares faces with 4 Ca and 2 Ni, edges with 7 Ca, and corners with 6 Ca and 2 Ni. Through its 6 O, Ni shares faces with 8 Ca, and corners with 6 Ca.", "The relaxed crystal is itself among the listed phases, one built by analogy with a form of Ca₄PdO₆.", "No moments survive from a start with parallel spins.", "The band gap is indirect, from the zone-boundary point k = (0.5, 0.5, 0) to Γ. The least direct gap lies at Γ. Here k is in the reciprocal axes of the conventional cell."]}, "run_times": {"relaxation_and_ground_state": ["The learned potential PET-OMat, first guess at the structure, which DFT may not use (22 atoms): 10 s on 4 vCPUs (AMD EPYC).", "r²SCAN single point, 2 runs (22 atoms): 14 s (32 k-points, spin-polarised) and 16 s (128 k-points) on 4 vCPUs (Intel Xeon).", "r²SCAN relaxation (22 atoms, 32 k-points, 5 steps): 13 s on 4 vCPUs (Intel Xeon).", "r²SCAN single point with band energies, 2 runs (22 atoms, 32 k-points): 16 s (bands at 10 k-points) and 22 s (bands at 35 k-points) on 4 vCPUs (Intel Xeon).", "Together these used 6.1 vCPU-minutes."]}}